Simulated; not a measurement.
{"formula": "RuMo2Se4", "space_group": "P-1", "property": "orbital make-up of the electronic states", "method": {"name": "r²SCAN, with Löwdin's projections of the states", "program": "our DFT code", "known_error": "In our tests on 61 crystals, our DFT code and VASP agreed within 0.05 eV on a centre and 1 point on a share nine times in ten, but another choice of orbitals often changes a share by 10 to 60% of itself, and typically moves a centre by 0.1 eV, or by 0.3 for an early metal's d and 0.7 for a metal's p."}, "notes": ["Our DFT code projects the states on free atoms' orbitals, made orthogonal by Löwdin's method, and our own script averages over energy, so counts and shares are approximate.", "A shell's centre is the mean energy of the middle 80% of its filled states, over all its element's atoms, and its marks are the means around their 10% and 90% points. Its count includes its share of the bonds, so a formally empty shell has one too.", "Energies are from the valence-band top, and states are counted down to −12 eV, or −17 for Mo 4d and Se 4p. A shell may have gaps between its marks, so its centre is a mean and needn't be a level. Weight in a distant band can pull a mark far out, and the centre too.", "The shares of the highest filled and the lowest empty state are means over any states that are degenerate with them. Those within 0.3 eV can differ, since a flatter band nearby can outweigh that state.", "The rest of the states lies in shells that aren't named, such as most elements' outer s, or in no orbital, as between the atoms. Most metals' empty p shells aren't projected on, so their neighbours' counts and shares take in part of that weight.", "These states are calculated without spin–orbit coupling, which would split Se 4p."], "values": {"filled_shells": {"Ru 4d": {"electrons_per_atom": 7.0, "centre_eV": -2.93, "lower_mark_eV": -5.2, "upper_mark_eV": -0.9}, "Mo 4d": {"electrons_per_atom": 5.1, "centre_eV": -2.8, "lower_mark_eV": -6.5, "upper_mark_eV": -0.7}, "Se 4p": {"electrons_per_atom": 4.3, "centre_eV": -3.24, "lower_mark_eV": -5.4, "upper_mark_eV": -1.0}}, "shares_within_0.3_eV_of_the_valence_band_top_percent": {"Mo 4d": 47, "Se 4p": 38, "Ru 4d": 12, "the rest": 3}, "shares_within_0.3_eV_of_the_conduction_band_bottom_percent": {"Mo 4d": 37, "Ru 4d": 36, "Se 4p": 21, "the rest": 6}, "shares_of_the_highest_filled_state_percent": {"Se 4p": 70, "Mo 4d": 20, "Ru 4d": 8, "the rest": 2}, "shares_of_the_lowest_empty_state_percent": {"Ru 4d": 45, "Mo 4d": 39, "Se 4p": 10, "the rest": 6}}, "structure": {"cell": {"a": 6.708, "b": 9.285, "c": 9.807, "alpha": 90.03, "beta": 90.82, "gamma": 95.23}, "sites": [["Ru", "2i", 0.0503, 0.3204, 0.4107], ["Ru", "2i", 0.0896, 0.1063, 0.8383], ["Mo", "2i", 0.0416, 0.827, 0.915], ["Mo", "2i", 0.0833, 0.6058, 0.3478], ["Mo", "2i", 0.263, 0.5214, 0.5671], ["Mo", "2i", 0.2631, 0.0191, 0.0675], ["Se", "2i", 0.1214, 0.5817, 0.7979], ["Se", "2i", 0.1286, 0.0712, 0.3023], ["Se", "2i", 0.2144, 0.7532, 0.1326], ["Se", "2i", 0.2335, 0.2496, 0.6208], ["Se", "2i", 0.2767, 0.7848, 0.5049], ["Se", "2i", 0.2871, 0.2804, 0.9907], ["Se", "2i", 0.3688, 0.4466, 0.3232], ["Se", "2i", 0.3694, 0.9479, 0.8232]], "relaxed_in": "r²SCAN", "starting_structure": "a calculated one from the Alexandria database"}, "ground_state": {"method": "r²SCAN", "program": "our DFT code", "energy_above_hull_meV_per_atom": 0, "magnetic_order": "none"}, "notes_on_the_results": {"notes": ["The remaining notes are on the crystal's structure and ground state.", "At its size, the gap in r²SCAN is typically 20 to 40% too narrow, by our tests, and can be under half the real one."]}, "run_times": {"this_property": ["Our DFT code, r²SCAN single point with density of states (28 atoms, 60 k-points, 324-point k-mesh for the density of states): 6.1 min on 16 vCPUs (Intel Xeon)."]}}